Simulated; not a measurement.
{"material": "amorphous SiO₂/largely crystalline HfO₂ with an oxide layer of 75% Sn and 25% Ti", "family": "dipole layers between amorphous silica and largely crystalline hafnia", "design": {"dopant": "Ti", "codopant": "Sn", "share": 75}, "added_cations_1e14_per_cm2": {"Sn": 5.44, "Ti": 1.81}, "method": "Learned potentials made this structure. NEP89 quenched the two films, and PET-MAD relaxed them, and then, with every mass set to 25 u, melted the middle of the stack at 5000 K, held it at 3200 K for 4.5 ps, cooled it to 1400 K in 9 ps and then to 100 K, and relaxed it. r²SCAN at 500 eV (PAW, Γ point, dipole correction) then relaxed it for up to 12 steps, towards 0.12 eV/Å. Atoms tagged 0 stayed where the potentials put them, and those tagged 2 moved as one body. The undoped stacks' and crystalline oxides' values were calculated beforehand in the DFT code, with the same PAW files. A threshold shift is the vacuum step of a blank, which is the same stack with a layer of HfO₂, less this stack's.", "check_against_measurements": "This method missed its check: for six elements, differences between mean shifts were 0.32 V off, where 0.25 was allowed and predicting no change gives 0.44. That supports a large change's direction, and not its size. The other quantities are unchecked. No measured shift was compared for Sn. Measured with Ti alone, in other stacks: about +0.25 V for 1 nm of its oxide (Maeng et al., Applied Physics Letters 96, 082905, 2010).", "limits": "There is no silicon channel, gate metal or fixed charge, and the layer was put at the interface by hand. The potentials have no explicit long-range electrostatics. PET-MAD's energies favour large dipoles more than r²SCAN's do, so it probably exaggerates differences between layers. The slab's free faces can set its gap. The melt's height is fixed by an assumed volume for each oxide, which the added thickness mostly repeats.", "note": "This is one small glass. Its step scatters from glass to glass by 0.6 to 1.2 V, depending on the layer, so only the mean of many is a prediction. A state's shares are as the DFT code divides it among the atoms, and another division would give other shares.", "zero_of_the_shifts": "The blank only adds HfO₂ to HfO₂, which should shift nothing, yet its vacuum step lies 0.26 ± 0.05 V from that of the stack with no layer, for an unknown cause. So the zero of these shifts is unsure by about that much, and those from the blank were mostly more negative than the measured ones. This layer's mean shift is negative from the blank and positive from the stack with no layer, so the calculation doesn't show which way it moves a threshold.", "threshold_shift_of_all_cells_V": {"mean": -0.177, "standard_error": 0.064, "cells": 120, "mean_from_the_stack_with_no_layer": 0.059}, "r2SCAN": {"vacuum_step_hafnia_less_silica_eV": -1.663, "slab_gap_eV": 3.019, "highest_filled_state_shares": {"O": 0.95, "Si": 0.0, "Hf": 0.04, "Ti": 0.0, "Sn": 0.01}, "lowest_empty_state_shares": {"O": 0.56, "Si": 0.02, "Hf": 0.03, "Ti": 0.11, "Sn": 0.28}, "threshold_shift_V": 0.695, "largest_force_left_eV_per_angstrom": 0.118, "dopants": {"Sn": {"effective_coordination_number": 4.24, "oxygen_bond_angstrom": 1.981, "share_of_its_oxygens_on_Si": 0.38, "share_of_its_oxygens_on_Hf": 0.33}, "Ti": {"effective_coordination_number": 3.91, "oxygen_bond_angstrom": 1.822, "share_of_its_oxygens_on_Si": 0.25, "share_of_its_oxygens_on_Hf": 0.38}}, "Si_O_Si_bridges": 43, "oxygens_on_one_Si": 10, "O_O_bonds": 0}, "structure_from_the_learned_potentials": {"cell_angstrom": [10.5, 10.5, 29.0], "elements": "O O O Si O O Si O O Si Si Si O O Si Si O Si O Si O Si Si Si O O Si O Si O O O Si Si O O Si O O Si O O Si O O O O O O O O O O Si O Si Si O O Si O O O O O O O O Si O O O O Hf Hf O O O O O O O O Hf Hf O O Hf O O O Hf O O O O Hf Hf O O O O Hf O Hf O O O Hf O Hf Hf O O O O O Hf Hf Hf O O O Hf Hf O O Hf O Hf O O O Hf O Hf O O O O Hf O Hf O O O Ti Sn O Sn O Ti O O Sn O O O O O O O O O Sn O Sn Sn", "tags": "011011110011110001000010000011011101011110111101000011001110011110001010212112212221211212111111112222111222212212111221122122111222221121122211111111111111111111111111", "positions_angstrom": [[9.99, 1.163, 5.249], [7.65, 3.421, 9.67], [2.461, 6.159, 12.726], [6.334, 0.602, 7.038], [10.29, 8.358, 9.244], [4.974, 5.854, 12.164], [8.163, 6.062, 11.385], [10.358, 9.586, 11.716], [8.33, 4.993, 7.741], [7.31, 4.896, 9.005], [0.289, 1.904, 9.19], [4.44, 8.681, 9.764], [8.216, 9.382, 10.279], [0.5, 3.258, 10.006], [10.016, 8.405, 7.629], [2.273, 7.023, 6.859], [2.165, 5.665, 5.961], [3.562, 6.166, 11.499], [5.89, 4.426, 8.325], [10.462, 2.546, 6.038], [2.137, 4.033, 8.03], [7.879, 7.685, 5.815], [4.576, 1.737, 12.917], [8.198, 4.75, 6.124], [9.816, 9.944, 7.128], [5.176, 10.099, 6.486], [4.969, 8.501, 6.708], [7.59, 0.715, 6.02], [8.164, 2.164, 10.516], [7.149, 6.103, 10.071], [8.616, 7.689, 7.253], [5.952, 2.643, 13.096], [0.165, 4.563, 10.809], [9.56, 8.672, 10.674], [2.608, 6.528, 8.384], [8.658, 2.577, 12.005], [9.007, 10.452, 5.803], [4.013, 1.478, 11.357], [3.289, 4.98, 10.399], [6.91, 10.2, 9.988], [0.618, 1.026, 13.415], [3.49, 7.952, 6.264], [1.213, 5.382, 13.436], [9.08, 7.368, 11.512], [9.376, 1.35, 9.769], [3.391, 2.54, 13.693], [8.546, 9.016, 5.052], [9.144, 4.924, 10.865], [6.987, 0.029, 8.404], [0.841, 7.789, 6.908], [8.214, 6.169, 5.282], [1.482, 3.083, 5.677], [2.308, 10.227, 11.857], [0.992, 10.063, 12.77], [6.249, 7.796, 5.97], [5.566, 3.624, 6.926], [2.248, 5.203, 9.174], [7.551, 5.548, 12.789], [1.643, 1.116, 9.648], [2.477, 4.132, 6.445], [10.492, 2.224, 7.62], [6.935, 1.123, 10.737], [5.728, 9.26, 10.556], [3.51, 9.985, 9.541], [4.882, 0.353, 13.791], [5.664, 2.043, 7.239], [4.088, 3.887, 6.298], [4.992, 8.235, 8.297], [2.867, 0.538, 10.595], [6.736, 4.058, 5.878], [0.899, 5.694, 9.939], [9.41, 3.754, 5.694], [3.625, 0.457, 21.935], [9.171, 0.541, 19.838], [2.212, 5.714, 22.419], [2.446, 5.762, 20.313], [4.991, 2.461, 19.593], [8.833, 2.216, 23.899], [8.835, 9.211, 23.9], [2.514, 9.115, 20.12], [1.097, 0.465, 22.134], [6.348, 3.966, 22.134], [0.775, 9.215, 23.946], [6.666, 5.752, 18.556], [10.129, 0.464, 23.526], [2.353, 3.962, 18.365], [5.374, 7.392, 17.925], [2.213, 9.214, 22.42], [7.511, 3.916, 18.367], [8.834, 5.716, 23.902], [7.944, 5.843, 16.315], [9.019, 3.909, 19.796], [7.746, 2.197, 20.282], [5.26, 0.358, 18.338], [7.735, 5.772, 20.257], [9.519, 8.767, 15.878], [3.864, 7.375, 19.837], [6.532, 2.038, 18.312], [8.876, 7.459, 21.942], [3.583, 9.212, 23.893], [8.877, 0.46, 21.943], [0.775, 2.215, 23.947], [1.195, 9.408, 18.493], [0.334, 7.547, 18.627], [1.103, 5.653, 18.533], [6.349, 0.467, 22.134], [3.624, 3.961, 21.936], [1.096, 3.964, 22.131], [4.876, 7.464, 23.521], [10.198, 5.593, 20.003], [7.465, 9.215, 22.427], [2.211, 2.215, 22.419], [7.728, 9.188, 20.297], [6.023, 2.214, 23.948], [5.07, 5.69, 19.951], [10.209, 4.062, 17.857], [10.291, 2.347, 19.86], [4.876, 0.463, 23.52], [10.129, 3.964, 23.525], [1.226, 2.167, 18.301], [10.475, 0.478, 18.224], [1.098, 7.464, 22.133], [6.35, 7.466, 22.136], [3.735, 4.002, 19.831], [4.876, 3.964, 23.52], [6.023, 5.714, 23.948], [5.01, 9.052, 20.013], [6.493, 9.276, 18.649], [0.575, 6.13, 16.542], [7.463, 2.215, 22.426], [3.582, 2.212, 23.89], [3.584, 5.716, 23.891], [0.776, 5.713, 23.946], [10.129, 7.463, 23.525], [2.526, 0.572, 18.362], [9.253, 7.558, 19.891], [3.626, 7.46, 21.935], [2.542, 2.226, 20.297], [10.239, 9.335, 20.149], [8.874, 3.963, 21.943], [7.464, 5.715, 22.428], [6.023, 9.216, 23.947], [3.867, 0.506, 19.796], [7.874, 7.585, 18.266], [6.246, 1.959, 16.361], [2.902, 6.726, 18.048], [7.787, 2.571, 13.57], [9.726, 4.776, 15.953], [5.03, 4.794, 17.565], [5.995, 6.362, 13.693], [0.672, 4.37, 12.311], [4.289, 6.25, 16.907], [8.868, 3.507, 14.78], [7.837, 0.881, 14.145], [7.866, 7.832, 16.017], [7.779, 0.432, 18.381], [6.933, 7.948, 14.263], [1.272, 2.116, 16.343], [1.337, 4.298, 14.684], [1.35, 8.977, 13.873], [6.601, 9.362, 16.482], [0.138, 6.427, 14.056], [4.664, 6.272, 15.14], [1.815, 8.838, 16.706], [6.263, 0.375, 15.206], [3.695, 7.583, 10.702], [1.629, 2.311, 14.476], [0.708, 7.921, 15.384]]}, "structure_after_r2SCAN": {"cell_angstrom": [10.5, 10.5, 29.0], "elements": "O O O Si O O Si O O Si Si Si O O Si Si O Si O Si O Si Si Si O O Si O Si O O O Si Si O O Si O O Si O O Si O O O O O O O O O O Si O Si Si O O Si O O O O O O O O Si O O O O Hf Hf O O O O O O O O Hf Hf O O Hf O O O Hf O O O O Hf Hf O O O O Hf O Hf O O O Hf O Hf Hf O O O O O Hf Hf Hf O O O Hf Hf O O Hf O Hf O O O Hf O Hf O O O O Hf O Hf O O O Ti Sn O Sn O Ti O O Sn O O O O O O O O O Sn O Sn Sn", "tags": "011011110011110001000010000011011101011110111101000011001110011110001010212112212221211212111111112222111222212212111221122122111222221121122211111111111111111111111111", "positions_angstrom": [[9.99, 1.163, 5.249], [7.711, 3.461, 9.7], [2.434, 6.344, 12.667], [6.334, 0.602, 7.038], [10.304, 8.388, 9.231], [4.962, 6.029, 12.052], [8.214, 6.118, 11.417], [10.388, 9.7, 11.62], [8.33, 4.993, 7.741], [7.31, 4.896, 9.005], [0.258, 1.886, 9.175], [4.427, 8.756, 9.725], [8.185, 9.358, 10.293], [0.429, 3.198, 10.062], [10.016, 8.405, 7.629], [2.273, 7.023, 6.859], [2.165, 5.665, 5.961], [3.521, 6.295, 11.434], [5.89, 4.426, 8.325], [10.462, 2.546, 6.038], [2.137, 4.033, 8.03], [7.879, 7.685, 5.815], [4.539, 1.945, 12.757], [8.198, 4.75, 6.124], [9.816, 9.944, 7.128], [5.176, 10.099, 6.486], [4.969, 8.501, 6.708], [7.59, 0.715, 6.02], [8.169, 2.15, 10.498], [7.257, 6.11, 10.065], [8.616, 7.689, 7.253], [5.946, 2.793, 12.944], [0.175, 4.524, 10.852], [9.577, 8.722, 10.651], [2.608, 6.528, 8.384], [8.693, 2.523, 11.985], [9.007, 10.452, 5.803], [3.988, 1.656, 11.205], [3.236, 5.05, 10.408], [6.901, 10.202, 9.986], [0.689, 1.141, 13.275], [3.49, 7.952, 6.264], [1.23, 5.515, 13.373], [9.169, 7.402, 11.494], [9.342, 1.308, 9.72], [3.371, 2.789, 13.515], [8.546, 9.016, 5.052], [9.181, 4.893, 11.137], [6.987, 0.029, 8.404], [0.841, 7.789, 6.908], [8.214, 6.169, 5.282], [1.482, 3.083, 5.677], [2.376, 10.306, 11.74], [1.05, 10.177, 12.641], [6.249, 7.796, 5.97], [5.566, 3.624, 6.926], [2.21, 5.211, 9.163], [7.51, 5.72, 12.817], [1.645, 1.137, 9.546], [2.477, 4.132, 6.445], [10.492, 2.224, 7.62], [6.919, 1.137, 10.714], [5.705, 9.28, 10.563], [3.585, 10.104, 9.434], [4.773, 0.553, 13.64], [5.664, 2.043, 7.239], [4.088, 3.887, 6.298], [4.992, 8.235, 8.297], [2.9, 0.638, 10.479], [6.736, 4.058, 5.878], [0.816, 5.639, 9.884], [9.41, 3.754, 5.694], [3.531, 0.727, 21.719], [9.076, 0.816, 19.619], [2.118, 5.983, 22.204], [2.345, 6.025, 20.104], [4.894, 2.731, 19.382], [8.739, 2.485, 23.683], [8.741, 9.481, 23.684], [2.416, 9.376, 19.923], [1.003, 0.734, 21.918], [6.254, 4.235, 21.919], [0.682, 9.484, 23.73], [6.557, 6.01, 18.361], [10.035, 0.733, 23.311], [2.254, 4.229, 18.155], [5.266, 7.635, 17.726], [2.12, 9.483, 22.204], [7.408, 4.19, 18.148], [8.74, 5.985, 23.686], [7.876, 6.099, 16.03], [8.927, 4.171, 19.577], [7.647, 2.467, 20.061], [5.167, 0.628, 18.132], [7.632, 6.052, 20.042], [9.45, 9.007, 15.623], [3.768, 7.649, 19.636], [6.431, 2.311, 18.101], [8.783, 7.728, 21.726], [3.489, 9.481, 23.677], [8.783, 0.729, 21.727], [0.681, 2.484, 23.731], [1.095, 9.676, 18.301], [0.225, 7.81, 18.438], [1.006, 5.915, 18.352], [6.255, 0.736, 21.918], [3.53, 4.231, 21.72], [1.002, 4.233, 21.916], [4.783, 7.733, 23.305], [10.092, 5.85, 19.807], [7.371, 9.484, 22.211], [2.118, 2.484, 22.203], [7.631, 9.442, 20.076], [5.929, 2.484, 23.732], [4.969, 5.958, 19.763], [10.116, 4.33, 17.637], [10.196, 2.618, 19.652], [4.782, 0.732, 23.304], [10.035, 4.233, 23.31], [1.138, 2.426, 18.079], [10.377, 0.747, 18.016], [1.004, 7.733, 21.917], [6.256, 7.735, 21.92], [3.642, 4.275, 19.614], [4.783, 4.233, 23.304], [5.93, 5.983, 23.732], [4.914, 9.32, 19.799], [6.392, 9.545, 18.441], [0.502, 6.404, 16.377], [7.37, 2.485, 22.21], [3.488, 2.482, 23.674], [3.49, 5.985, 23.675], [0.683, 5.982, 23.73], [10.035, 7.733, 23.31], [2.436, 0.826, 18.168], [9.15, 7.824, 19.679], [3.532, 7.729, 21.719], [2.449, 2.495, 20.08], [10.137, 9.608, 19.943], [8.78, 4.232, 21.727], [7.37, 5.984, 22.212], [5.929, 9.486, 23.732], [3.772, 0.782, 19.587], [7.779, 7.833, 18.024], [6.111, 2.232, 16.15], [2.793, 7.007, 17.867], [7.76, 2.704, 13.496], [9.67, 5.064, 15.712], [4.915, 5.043, 17.387], [5.937, 6.606, 13.586], [0.87, 4.35, 12.297], [4.163, 6.5, 16.727], [8.924, 3.662, 14.622], [7.794, 1.04, 14.129], [7.788, 8.1, 15.811], [7.676, 0.703, 18.162], [6.843, 8.242, 14.064], [1.251, 2.269, 16.14], [1.399, 4.516, 14.672], [1.396, 9.039, 13.701], [6.486, 9.591, 16.302], [0.052, 6.501, 13.92], [4.548, 6.579, 14.97], [1.722, 9.097, 16.532], [6.13, 0.604, 15.056], [3.591, 7.699, 10.621], [1.602, 2.54, 14.28], [0.643, 8.125, 15.228]]}, "run_times": ["melt and quench of 2 cells with the learned potential PET-MAD, 64 runs (168 atoms): 2,033 to 5,583 s each on 4 vCPUs (AMD EPYC, Intel Xeon).", "r²SCAN relaxation, 127 runs (168 atoms): 109 to 1,089 s each on 16 vCPUs (AMD EPYC, Intel Xeon).", "HSE06 single point, 3 runs (168 atoms): 490 to 1,494 s each on 16 vCPUs (AMD EPYC, Intel Xeon)."]}